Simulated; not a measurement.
{"formula": "C3H6NNaO4", "space_group": "P2_1/c", "property": "band gap under pressure", "method": {"name": "r²SCAN+rVV10, from cells of slightly less and more volume with the shape and atoms relaxed, at 0 K", "program": "dft", "known_error": "In our tests of r²SCAN on nine mostly stiff crystals without moments, the gap's dE/d ln V was on average 1.0 eV from the measured one and its dE/dP 7 meV per GPa, though a soft crystal's error per GPa can be many times that."}, "notes": ["Its molecules, chains or layers are only weakly bound to one another, so the modulus, and any slope per GPa, is rough.", "The remaining notes are on the crystal's structure and ground state.", "The gap in r²SCAN+rVV10 is typically 20 to 30% too narrow, by our tests."], "structure": {"cell": {"a": 13.457, "b": 6.081, "c": 6.346, "beta": 102.04}, "sites": [["Na", "4e", 0.1235, 0.1104, 0.111], ["C", "4e", 0.2123, 0.6225, 0.033], ["C", "4e", 0.3048, 0.7355, 0.5451], ["C", "4e", 0.4065, 0.6612, 0.0649], ["O", "4e", 0.0312, 0.0914, 0.7542], ["O", "4e", 0.1312, 0.713, 0.0601], ["O", "4e", 0.2201, 0.0789, 0.4927], ["O", "4e", 0.3635, 0.1106, 0.0369], ["N", "4e", 0.2832, 0.5299, 0.5325], ["H", "4e", 0.0285, 0.6364, 0.8544], ["H", "4e", 0.0641, -0.0258, 0.6862], ["H", "4e", 0.3272, 0.2532, 0.0209], ["H", "4e", 0.4075, 0.5564, 0.9255], ["H", "4e", 0.4226, 0.5553, 0.2072], ["H", "4e", 0.4663, 0.7163, 0.5773]], "relaxed_in": "r²SCAN+rVV10", "starting_structure": "a measured one from the Crystallography Open Database"}, "values": {"gap_slope_with_pressure_meV_per_GPa": -66.9, "gap_slope_with_log_volume_eV": 1.62, "least_direct_gap_slope_with_log_volume_eV": 1.54, "hydrostatic_bulk_modulus_GPa": 24.2}, "ground_state": {"method": "r²SCAN+rVV10", "program": "dft", "energy_above_hull_meV_per_atom": 218, "band_gap_eV": 3.88, "magnetic_order": "none"}, "notes_on_the_results": {"notes": ["With 2% less and more volume (steps of 0.02 in ln V), and the shape and atoms relaxed, the pressure changes by +0.53 and −0.44 GPa, which is a bulk modulus of 24.2 GPa. Each 1% of volume changes a by 0.32%, b by 0.16% and c by 0.51%, and the angles too.", "The r²SCAN+rVV10 gap changes by −33 meV when squeezed and by +32 meV when stretched, so dE/d ln V is 1.62 eV and dE/dP is −66.9 meV per GPa.", "The least direct gap changes by −31 meV when squeezed and by +31 meV when stretched, so its dE/d ln V is 1.54 eV and its dE/dP is −63.7 meV per GPa.", "The remaining notes are on the crystal's structure and ground state.", "Its volume ends 7% smaller than in the measured structure from which it began. The calculation leaves out thermal and zero-point expansion."]}, "run_times": {"this_property": ["r²SCAN+rVV10 relaxation in a fixed cell, 9 runs (60 atoms, 72 k-points): from 61 s (1 step) to 5.2 min (7 steps) on 16 vCPUs, summing to 26 min.", "r²SCAN+rVV10 single point with band energies, 3 runs (60 atoms, 24 k-points, bands at 47 k-points): 12 to 35 s each on 16 vCPUs, summing to 70 s.", "Together these used 7.3 vCPU-hours."]}}